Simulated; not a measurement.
{"formula": "Na4Ba2SrAs4", "space_group": "Immm", "property": "relaxed structure and formation energy", "method": {"name": "r²SCAN+rVV10", "program": "dft"}, "notes": ["A learned potential took the relaxation's first steps, and DFT finished it. No distortion of lower symmetry was looked for, except any that an order of spins or orbitals brings, so the crystal may be unstable against one.", "The hull is built from a list of measured and predicted phases of these elements, in the same method. Most of those were relaxed by a learned potential and then loosely by DFT, which in a few left the potential's cell as it was.", "A label such as As1 counts that element's sites, in the structure's order.", "Our list of phases has no other structure of this formula, so none was compared."], "caution": "Some of these results are doubtful; see the notes after them.", "values": {"formation_energy_eV_per_atom": -0.963, "energy_above_hull_meV_per_atom": 17, "cohesive_energy_eV_per_atom": 3.07, "band_gap_eV": 0.39, "gap_is_direct": false, "least_direct_gap_eV": 0.52, "density_g_per_cm3": 4.27, "volume_Å3_per_atom": 26.63, "magnetic_order": "none", "dimensions_of_bonding": 3, "is_polar": false, "nearest_neighbours_Å": {"As–As": 2.52, "Na–As": 2.92, "Sr–As": 3.25, "Na–Ba": 3.41}, "neighbours": {"Na": "4 As (2 at 2.92, 1 at 2.95 and 1 at 2.96 Å), 3 Na (1 at 2.98 and 2 at 3.52 Å) and 3 Ba (2 at 3.41 and 1 at 3.51 Å) [NaAs₄ tetrahedron, angles 106 to 115°]", "Ba": "6 Na (4 at 3.41 and 2 at 3.51 Å), 8 As (4 at 3.43, 2 at 3.67 and 2 at 3.91 Å), 1 Ba at 4.06 Å and 2 Sr at 4.23 Å", "Sr": "6 As (2 at 3.25 and 4 at 3.48 Å), 8 Na at 4.01 Å and 4 Ba at 4.23 Å [SrAs₆ octahedron]", "As1": "1 As at 2.52 Å, 2 Na at 2.95 Å, 4 Ba at 3.43 Å and 2 Sr at 3.48 Å", "As2": "6 Na (4 at 2.92 and 2 at 2.96 Å), 1 Sr at 3.25 Å and 4 Ba (2 at 3.67 and 2 at 3.91 Å)"}, "lowest_mixture_of_other_formulas": [{"formula": "Na4Ba3As4", "space_group": "Immm", "share_of_atoms": 0.667, "formation_energy_eV_per_atom": -0.985, "structure_is_by_analogy": true}, {"formula": "Na2Sr3As4", "space_group": "P2_1/c", "share_of_atoms": 0.136, "formation_energy_eV_per_atom": -1.061, "structure_is_from": "the Materials Project"}, {"formula": "NaSrAs", "space_group": "P-62m", "share_of_atoms": 0.136, "formation_energy_eV_per_atom": -1.074, "structure_is_from": "the Materials Project"}, {"formula": "Na3As", "space_group": "P6_3/mmc", "share_of_atoms": 0.061, "formation_energy_eV_per_atom": -0.544, "structure_is_from": "the Materials Project"}], "energy_above_that_mixture_meV_per_atom": 17}, "structure": {"cell": {"a": 4.932, "b": 7.426, "c": 15.993}, "sites": [["Na", "8l", 0, 0.2009, 0.1747], ["Ba", "4i", 0, 0, 0.3731], ["Sr", "2b", 0, 0.5, 0.5], ["As", "4g", 0, 0.3303, 0], ["As", "4j", 0.5, 0, 0.2031]], "relaxed_in": "r²SCAN+rVV10", "before_relaxation": {"source": "a calculated one from the Open Quantum Materials Database", "space_group": "Immm", "cell": {"a": 4.965, "b": 7.449, "c": 16.073}, "sites": [["Na", "8l", 0, 0.2009, 0.1744], ["Ba", "4i", 0, 0, 0.3736], ["Sr", "2b", 0, 0.5, 0.5], ["As", "4g", 0, 0.3289, 0], ["As", "4j", 0.5, 0, 0.2026]]}}, "notes_on_the_results": {"notes": ["With a gap as narrow as this crystal's, r²SCAN+rVV10 can put the wrong valley lowest, as it does in Ge.", "Through its 4 As, Na shares faces with 3 Ba, edges with 3 Na and 2 Sr, and corners with 10 Na (Na–As–Na 97 to 162°), 7 Ba and 1 Sr. Through its 8 As, Ba shares faces with 6 Na, 3 Ba and 2 Sr, edges with 6 Ba, and corners with 14 Na, 2 Ba and 6 Sr. Through its 6 As, Sr shares faces with 4 Ba, edges with 8 Na and 2 Sr, and corners with 4 Na and 12 Ba.", "The formation energy is relative to bcc Na, bcc Ba, fcc Sr (ferromagnetic in r²SCAN+rVV10, unlike the real metal; the moments lower that metal by about 8 meV per Sr atom) and grey As.", "No moments survive from a start with parallel spins.", "The band gap is indirect, from the zone-boundary point k = (0, 0, 1) to a point near k = (0, 0.47, 0). The least direct gap lies at a point near k = (0, 0.47, 0). Here k is in the reciprocal axes of the conventional cell.", "In r²SCAN+rVV10, a gap as narrow as this crystal's is often half the real one, or less."], "on_the_method": {"known_error": "On compounds with a large volume per atom in our tests, it missed measured formation enthalpies by 0.06 eV per atom and volumes by 1.7% on average. Its competing phases and elements may have used any of our builds. Put on one zero, their energies agreed within 0.13 meV per atom in nine of ten, but about one magnetic run in fifty ended in another state."}}, "run_times": {"relaxation_and_ground_state": ["The learned potential PET-MAD, first guess at the structure, which DFT may not use (11 atoms): 9 s on 4 vCPUs (Intel Xeon).", "r²SCAN+rVV10 single point, 4 runs (11 atoms): from 10 s (48 k-points, light settings) to 20 s (135 k-points) on 4 vCPUs (Intel Xeon), summing to 64 s.", "r²SCAN+rVV10 relaxation (11 atoms, 64 k-points, 6 steps): 6 s on 16 vCPUs (AMD EPYC).", "r²SCAN+rVV10 single point with band energies (11 atoms, 96 k-points, bands at 79 k-points): 5 s on 16 vCPUs (AMD EPYC).", "r²SCAN+rVV10 single point with band energies (11 atoms, 96 k-points, bands at 12 k-points): 18 s on 4 vCPUs (Intel Xeon).", "Together these used 9.0 vCPU-minutes."]}}